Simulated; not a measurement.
{"formula": "Nb2O5", "space_group": "C2", "property": "electronic permittivity and Born charges", "method": {"name": "HSE06 perturbation theory, with the ions held, on the structure from r²SCAN", "program": "dft", "known_error": "In our tests of HSE06 on 19 crystals without moments, the electronic permittivity was typically 2% from the measured one, and at worst 35% too low."}, "notes": ["The indices and the reflectance, at normal incidence, hold well below the gap and above the vibrations, and the polarisability is by Clausius and Mossotti's relation. A single permittivity is a mean over directions, and the single index and the reflectance follow from the mean electronic permittivity. The principal indices are listed lowest first, and the birefringence is their spread.", "Tensors have x along a and y in the plane of a and b, and a Born tensor is that of the atom at its site's listed position, with a row for each direction of the field. An element's sites are numbered in the structure's order.", "The structure's stability wasn't tested in HSE06.", "The remaining notes are on the crystal's structure and ground state.", "The gap in r²SCAN is typically 20 to 30% too narrow, by our tests."], "caution": "The crystal's structure or ground state is in some doubt; see the notes after the results.", "structure": {"cell": {"a": 6.089, "b": 5.152, "c": 5.763, "beta": 118.44}, "sites": [["Nb", "4c", 0.1908, 0, 0.7944], ["O", "2a", 0, 0.2421, 0], ["O", "4c", 0.0765, 0.6739, 0.8529], ["O", "4c", 0.1758, 0.0224, 0.4633]], "relaxed_in": "r²SCAN", "starting_structure": "a calculated one from the Materials Project"}, "values": {"electronic_permittivity": 5.68, "refractive_index": 2.38, "principal_refractive_indices": [2.224, 2.312, 2.6], "birefringence": 0.376, "reflectance_below_the_gap": 0.167, "electronic_polarisability_Å3_per_formula_unit": 11.6, "electronic_permittivity_tensor": [[5.43, 0, 0.34], [0, 4.95, 0], [0.34, 0, 6.67]], "born_charges_e": [{"site": "Nb", "mean": 6.04, "tensor": [[5.45, 0.43, 0.4], [0.74, 5.07, 0.69], [0.34, -0.6, 7.59]]}, {"site": "O1", "mean": -2.55, "tensor": [[-3.26, 0, -0.23], [0, -2.35, 0], [-0.04, 0, -2.04]]}, {"site": "O2", "mean": -2.56, "tensor": [[-2.34, -1.49, -0.03], [-0.81, -3.12, 0.91], [-0.07, 1.68, -2.23]]}, {"site": "O3", "mean": -2.2, "tensor": [[-1.48, -0.04, -0.26], [-0.11, -0.78, -0.02], [-0.25, 0.13, -4.33]]}]}, "measured": ["Measured on Nb2O5 (B, C2/c): refractive index 2.64 (at 632.8 nm)."], "ground_state": {"method": "r²SCAN", "program": "dft", "energy_above_hull_meV_per_atom": 354, "magnetic_order": "none"}, "notes_on_the_results": {"notes": ["The remaining notes are on the crystal's structure and ground state.", "The crystal lies 354 meV per atom above another structure of this formula, a measured one (COD 1528678) in space group C2/c."]}, "run_times": {"this_property": ["HSE06 single point (7 atoms, 63 k-points): 10 s on 16 vCPUs (AMD EPYC).", "HSE06 DFPT permittivity and Born charges with their ground state (7 atoms, 63 k-points, 192-point k-mesh for the field's response in a reduced basis, 448-point k-mesh for the sum of the electric susceptibility, 3×3×3 k-mesh for the exact exchange in that response): 35 min on 32 vCPUs (Intel Xeon).", "Together these used 19 vCPU-hours."]}}